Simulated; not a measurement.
{"property": "how strain changes a hop's barrier", "host": "silicon", "formula": "Si", "defect": "an interstitial Pt", "symbol": "Pt_i", "method": "Plane-wave PAW DFT, in a supercell of 256 sites with one k-point away from Γ, Gaussian smearing of 0.01 eV and no symmetry, at 0 K and without vibrations, dispersion or spin–orbit coupling. The starts are the lowest form and the highest saddle of the lowest path for long-range travel that a search with elastic bands had found in r²SCAN, without strain and with an older build. r²SCAN relaxed the atoms to 0.005 eV/Å without strain, and to 0.01 at each strain of the series. The saddle, to twice those forces, came from a minimum-mode search that tested its curvature and order once but not its ends, and was mostly followed by relaxations across that mode and our own Newton steps along it. HSE06 and PBEsol each moved the atoms again, without strain. Each method has its own lattice and elastic constants, and its cutoff's middle is 570 eV in r²SCAN, 390 eV in HSE06 and 390 eV in PBEsol. Each relaxed cell was searched for lower electronic states. A strained one starts from the unstrained structure and magnetic order, so another form may come lower under strain. Dipoles come from the stress less the perfect supercell's, averaged over the defect's own symmetry.", "known_error": "This kind missed its check against measurements. The main methods missed five measured migration volumes, all small, by 93% of their mean size on average. Only one was in a host with a gap, germanium, where r²SCAN has the right sign but over twice the size. No saddle's anisotropy was checked. A migration volume can depend on the supercell's size, mostly in oxides and Ge. In r²SCAN a larger supercell changed 13 of 77 migration volumes by over 10% and 0.5 Å³, with a median of 19% among those. Ten of them were among the 32 in oxides, and two among the five in Ge.", "definitions": "Strain and stress are positive in tension. The conventional cell's a lies along x and its b in the plane of x and y, and tensors are listed as xx, yy, zz, yz, xz and xy. The elastic dipole is minus the formation energy's slope in the strain, with the atoms' chemical potentials fixed. The relaxation volume is that energy's slope in the pressure, where 1 Å³ is 6.24 meV/GPa. It's the crystal's change of volume at a fixed number of sites. An atom's listed neighbours are only its nearest, and may leave out bonds that are over about a tenth longer. The barrier is the saddle's energy over the lowest form's, which needn't lie beside it, and leaves out the defect's formation. The migration dipole is the saddle's less the mean over the lowest form's orientations, and a positive migration volume means that pressure raises the barrier. Under biaxial strain the crystal is a film on the named plane with a free face, and under uniaxial stress a bar along the named direction with free sides, both by linear elasticity. Slopes are for the printed orientation under each equivalent plane or direction. The series takes at each sign the one that lowers the energy most, as if the defect could turn, and does so for the form and the saddle separately, so it gives the easiest copy of this hop, which needn't be enough for long-range travel. The barrier's slopes hold only while a strain splits the lowest form's orientations by less than kT.", "notes": ["This charge needn't be the stable one at a given Fermi level.", "The test that the saddle is of first order didn't settle."], "host_crystal": {"space_group": "Fd-3m", "a_b_c_Å": {"r²SCAN": [5.444, 5.444, 5.444], "HSE06": [5.439, 5.439, 5.439], "PBEsol": [5.432, 5.432, 5.432]}, "volume_per_atom_Å3": {"r²SCAN": 20.17, "HSE06": 20.11, "PBEsol": 20.04}, "bulk_modulus_GPa": {"r²SCAN": 97, "HSE06": 98, "PBEsol": 94}, "elastic_constants_in_r²SCAN_GPa": {"C11": 168, "C12": 61, "C44": 81}, "band_gap_eV": {"r²SCAN": 0.77, "HSE06": 1.14, "PBEsol": 0.47}, "gap_under_pressure_meV_per_GPa": {"r²SCAN": -17.7, "HSE06": -17.8, "PBEsol": -18.8}}, "lowest_form": {"charge": 0, "net_spin_μB": 0, "structure_in_r²SCAN": {"point_group_within_0.04_Å": "-3m", "in_words": "One Pt lies between the sites, with 6 Si at 2.40 Å.", "nearest_atoms_Å": ["Pt 0.00 0.00 0.00", "Si -0.72 2.18 0.72", "Si -2.17 0.72 -0.72", "Si 0.72 0.72 2.17", "Si -0.72 -0.72 -2.18", "Si 2.18 -0.72 0.72", "Si 0.72 -2.17 -0.72"]}, "elastic_dipole_eV": {"r²SCAN": [8.5, 8.5, 8.5, 0.3, 0.3, -0.3], "HSE06": [8.4, 8.4, 8.4, 0.4, 0.4, -0.4], "PBEsol": [7.4, 7.4, 7.4, 0.4, 0.4, -0.4]}, "relaxation_volume_Å3": {"r²SCAN": 14.0, "HSE06": 13.7, "PBEsol": 12.6}}, "saddle": {"charge": 0, "net_spin_μB": 0, "structure_in_r²SCAN": {"point_group_within_0.04_Å": "mm2", "in_words": "One Pt lies between the sites, with 5 Si at 2.40 to 2.55 Å and 4 Si at 2.75 Å.", "nearest_atoms_Å": ["Pt 0.00 0.00 0.00", "Si -1.47 -1.47 -1.21", "Si 1.47 1.47 -1.21", "Si 0.00 0.00 -2.52", "Si 1.38 -1.37 1.64", "Si -1.37 1.38 1.64", "Si -0.03 -2.74 0.23", "Si 2.74 0.03 0.23", "Si -2.74 -0.03 0.23", "Si 0.03 2.74 0.23"]}, "Bader_charges_and_volumes_in_r²SCAN": "Pt -0.97 e and 20.8 Å³", "elastic_dipole_eV": {"r²SCAN": [4.8, 4.8, 5.7, 0.0, 0.0, 1.7], "HSE06": [5.0, 5.0, 5.9, 0.0, 0.0, 1.8], "PBEsol": [4.3, 4.3, 5.1, 0.0, 0.0, 1.4]}, "relaxation_volume_Å3": {"r²SCAN": 8.4, "HSE06": 8.7, "PBEsol": 7.8}}, "hop": {"largest_moves_between_its_ends": "Pt by (1.4, -1.4, 0.0) Å", "barrier_eV": {"r²SCAN": 0.29, "HSE06": 0.28, "PBEsol": 0.15}, "migration_dipole_eV": {"r²SCAN": [-3.7, -3.7, -2.8, 0.0, 0.0, 1.7], "HSE06": [-3.3, -3.3, -2.4, 0.0, 0.0, 1.8], "PBEsol": [-3.1, -3.1, -2.3, 0.0, 0.0, 1.4]}, "migration_volume_Å3": {"r²SCAN": -5.6, "HSE06": -5.0, "PBEsol": -4.8}, "slopes_of_the_barrier": {"meV_per_%_of_biaxial_strain": {"(0 0 1)": {"r²SCAN": 54, "HSE06": 49, "PBEsol": 44}, "(0 1 0), (1 0 0)": {"r²SCAN": 37, "HSE06": 33, "PBEsol": 29}}, "meV_per_%_of_strain_under_uniaxial_stress": {"[1 1 0]": {"r²SCAN": 7, "HSE06": 4, "PBEsol": 6}, "[1 -1 0]": {"r²SCAN": 43, "HSE06": 42, "PBEsol": 35}, "[1 0 -1], [0 1 1], [1 0 1], [0 1 -1]": {"r²SCAN": 18, "HSE06": 15, "PBEsol": 13}}}, "classical_rates_with_an_assumed_prefactor_of_1e13_per_s": {"at_400_°C": "A method's barrier is under 3 kT, so such a rate doesn't apply.", "at_1000_°C": "A method's barrier is under 3 kT, so such a rate doesn't apply."}}, "agreement_of_the_methods": "Each of the defect's volumes and slopes has 3 methods. Of the 7 that aren't close to zero, they agree on every sign, and their range is a median 18% of the largest size.", "series_in_r²SCAN": {"hydrostatic_pressure": {"volume_change_%": [-1.5, 0.0, 1.5], "pressure_GPa": [1.5, 0.0, -1.4], "lowest_form": {"change_in_formation_energy_meV": [131, 0, -124], "mean_distance_from_Pt_to_its_6_nearest_Si_Å": [2.394, 2.402, 2.409]}, "saddle": {"change_in_formation_energy_meV": [78, 0, -75], "mean_distance_from_Pt_to_its_5_nearest_Si_Å": [2.48, 2.484, 2.489]}, "barrier_eV": [0.238, 0.29, 0.339]}, "biaxial_strain_on_(0 0 1)_unless_another_is_named": {"strain_%": [-2.0, -1.0, 0.0, 1.0, 2.0], "stress_GPa": [-3.91, -1.9, 0.0, 1.78, 3.46], "volume_change_per_unit_strain": 1.27, "lowest_form": {"change_in_formation_energy_meV": [222, 109, 0, -106, -208], "mean_distance_from_Pt_to_its_6_nearest_Si_Å": [2.39, 2.396, 2.402, 2.408, 2.414]}, "saddle": {"plane": ["(0 0 1)", "(0 0 1)", null, "(0 1 0)", "(0 1 0)"], "change_in_formation_energy_meV": [94, 50, 0, -75, -160], "mean_distance_from_Pt_to_its_5_nearest_Si_Å": [2.483, 2.484, 2.484, 2.49, 2.496]}, "barrier_eV": [0.163, 0.232, 0.29, 0.321, 0.338]}, "uniaxial_stress_along_[1 1 0]_unless_another_is_named": {"strain_%": [-1.0, 0.0, 1.0], "stress_GPa": [-1.76, 0.0, 1.69], "volume_change_per_unit_strain": 0.59, "lowest_form": {"direction": ["[1 1 0]", null, "[1 -1 0]"], "change_in_formation_energy_meV": [46, 0, -52], "mean_distance_from_Pt_to_its_6_nearest_Si_Å": [2.401, 2.402, 2.407]}, "saddle": {"direction": ["[1 -1 0]", null, "[1 1 0]"], "change_in_formation_energy_meV": [4, 0, -45], "mean_distance_from_Pt_to_its_5_nearest_Si_Å": [2.48, 2.484, 2.481]}, "barrier_eV": [0.249, 0.29, 0.297]}}, "run_times": ["r²SCAN relaxation and search for lower states of the perfect supercell, in the DFT code (256 atoms): 229 s on 16 vCPUs (AMD EPYC).", "r²SCAN relaxation and search for lower states, in the DFT code (257 atoms): 523 s on 16 vCPUs (AMD EPYC).", "r²SCAN relaxations and searches for lower states under strain of the perfect supercell, in the DFT code, 5 runs (256 atoms): 250 to 488 s each on 16 vCPUs (AMD EPYC).", "r²SCAN relaxations and searches for lower states under strain, in the DFT code (257 atoms): 3,158 s on 16 vCPUs (AMD EPYC).", "r²SCAN saddle search and search for lower states, in the DFT code (257 atoms): 2,327 s on 16 vCPUs (AMD EPYC).", "r²SCAN saddle searches and searches for lower states under strain, in the DFT code (257 atoms): 2,729 s on 16 vCPUs (AMD EPYC).", "HSE06 relaxation and search for lower states of the perfect supercell, in the DFT code (256 atoms): 30 s on one H200.", "HSE06 relaxation and search for lower states, in the DFT code (257 atoms): 42 s on one H200.", "HSE06 saddle search and search for lower states, in the DFT code (257 atoms): 37 s on one H200.", "PBEsol relaxation and search for lower states of the perfect supercell, in the DFT code (256 atoms): 60 s on 16 vCPUs (AMD EPYC).", "PBEsol relaxation and search for lower states, in the DFT code (257 atoms): 115 s on 16 vCPUs (AMD EPYC).", "PBEsol saddle search and search for lower states, in the DFT code (257 atoms): 118 s on 16 vCPUs (AMD EPYC)."]}